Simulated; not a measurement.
{"formula": "Tl2Cu3RuF12", "space_group": "C2/m", "property": "orbital make-up of the electronic states", "method": {"name": "r²SCAN+U (U = 3 eV on Cu), with Löwdin's projections of the states", "program": "our DFT code", "known_error": "In our tests on eleven compounds of Cr to Ni, VASP's U, which acts on other orbitals than our DFT code's, gave the d states 1 to 9 points more of the valence edge, in one made the lowest empty state another band's, and moved the d states' centre up by up to 0.4 eV and the anion's p down by up to 0.6 in the five where those were compared, while another choice of orbitals often changes a share by 10 to 60% of itself."}, "notes": ["Our DFT code projects the states on free atoms' orbitals, made orthogonal by Löwdin's method, and our own script averages over energy, so counts and shares are approximate.", "A shell's centre is the mean energy of the middle 80% of its filled states, over all its element's atoms, and its marks are the means around their 10% and 90% points. Its count includes its share of the bonds, so a formally empty shell has one too.", "What a shell has below the lowest energy that is counted, as in the 2s bands of N, O and F, is left out, so its count can be short.", "Energies are from the valence-band top, and states are counted down to −12 eV, or −17 for Tl 6s. A shell may have gaps between its marks, so its centre is a mean and needn't be a level. Weight in a distant band can pull a mark far out, and the centre too.", "The U lowers the filled states of the shell that it acts on and raises the empty ones, so these figures depend on its size.", "The shares of the highest filled and the lowest empty state are means over any states that are degenerate with them. Those within 0.3 eV can differ, since a flatter band nearby can outweigh that state.", "The rest of the states lies in shells that aren't named, such as most elements' outer s, or in no orbital, as between the atoms. Most metals' empty p shells aren't projected on, so their neighbours' counts and shares take in part of that weight.", "These states are calculated without spin–orbit coupling, which would split Tl 6p.", "The remaining notes are on the crystal's structure and ground state.", "The magnetic orders were compared without spin–orbit coupling, which is strong on Ru, and can change which is lowest.", "r²SCAN+U can choose the wrong magnetic order, or give one to a crystal that really has none.", "Where Cu is beyond divalent, the gap and the moments can be false: r²SCAN with a U gave both to LaCuO₃, whose films are paramagnetic metals (Wang et al., arXiv:2504.07369, 2025)."], "caution": "The crystal's structure or ground state is in some doubt; see the notes after the results.", "values": {"filled_shells": {"Tl 6s": {"electrons_per_atom": 1.9, "centre_eV": -3.87, "lower_mark_eV": -6.2, "upper_mark_eV": -2.6}, "Tl 6p": {"electrons_per_atom": 0.3, "centre_eV": -4.53, "lower_mark_eV": -6.6, "upper_mark_eV": -2.4}, "Cu 3d": {"electrons_per_atom": 9.1, "centre_eV": -4.36, "lower_mark_eV": -6.9, "upper_mark_eV": -2.4}, "Ru 4d": {"electrons_per_atom": 5.6, "centre_eV": -4.03, "lower_mark_eV": -7.3, "upper_mark_eV": -0.3}, "F 2p": {"electrons_per_atom": 5.6, "centre_eV": -4.81, "lower_mark_eV": -7.0, "upper_mark_eV": -2.9}}, "shares_within_0.3_eV_of_the_valence_band_top_percent": {"Ru 4d": 70, "F 2p": 26, "Cu 3d": 1, "Tl 6p": 1, "the rest": 2}, "shares_within_0.3_eV_of_the_conduction_band_bottom_percent": {"Ru 4d": 75, "F 2p": 22, "Tl 6p": 1, "Cu 3d": 1, "the rest": 2}, "shares_of_the_highest_filled_state_percent": {"Ru 4d": 69, "F 2p": 26, "Cu 3d": 2, "Tl 6p": 1, "the rest": 2}, "shares_of_the_lowest_empty_state_percent": {"Ru 4d": 76, "F 2p": 19, "Tl 6p": 3, "the rest": 1}, "other_spins_edge_below_the_valence_band_top_eV": 0.67, "other_spins_edge_above_the_conduction_band_bottom_eV": 0.78, "top_and_bottom_have_opposite_spins": false}, "structure": {"cell": {"a": 12.164, "b": 7.129, "c": 7.758, "beta": 122.16}, "sites": [["Tl", "4i", 0.3639, 0, 0.7013], ["Cu", "2a", 0, 0, 0], ["Cu", "4e", 0.25, 0.25, 0], ["Ru", "2c", 0, 0, 0.5], ["F", "4i", 0.0795, 0, 0.3396], ["F", "4i", 0.3167, 0, 0.0409], ["F", "8j", 0.1225, 0.1934, 0.6587], ["F", "8j", 0.1235, 0.194, 0.065]], "relaxed_in": "r²SCAN+U (U = 3 eV on Cu)", "starting_structure": "a calculated one from the Alexandria database"}, "ground_state": {"method": "r²SCAN+U", "program": "our DFT code", "energy_above_hull_meV_per_atom": 20, "magnetic_order": "ferrimagnetic", "kind_of_order_is_decided_in_this_method": false}, "notes_on_the_results": {"notes": ["The remaining notes are on the crystal's structure and ground state.", "The crystal's relaxation began in space group R-3m with 18 atoms in the primitive cell, and didn't keep that symmetry.", "The magnetic order is undecided, since the lowest states are too close to rank with confidence.", "The electrons with a U may settle in several states, and this is the lowest that a search found in this cell.", "The crystal has moments on Ru, which has no U, and in our tests on such compounds the gap in r²SCAN+U was typically a third of HSE06's."]}, "run_times": {"this_property": ["Our DFT code, r²SCAN+U single point with density of states (18 atoms, 6×6×6 k-mesh, 11×11×11 k-mesh for the density of states, spin-polarised): 5.9 min on 16 vCPUs (Intel Xeon)."]}}